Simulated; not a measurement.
{"formula": "Ga2SnCl8", "space_group": "C2/m", "property": "spin–orbit splittings at the band edges", "method": {"name": "r²SCAN with spin–orbit coupling", "program": "dft", "known_error": "In our tests on 11 semiconductors with no atom heavier than tellurium, r²SCAN's split-off energies were typically 5% under the measured ones (in Carrier and Wei, arXiv:cond-mat/0403409), while its gaps are usually too narrow, and its spin splittings have had only one test against measurement (Sakano et al., arXiv:1205.3005)."}, "notes": ["The bands, and so the gap, were made self-consistent with spin–orbit coupling, with no atom moved.", "The crystal has an inversion, which with time reversal keeps every level twofold, so no band's spins are split.", "Coordinates of k are in the reciprocal axes of the conventional cell.", "The remaining notes are on the crystal's structure and ground state.", "The gap of a halide in r²SCAN+rVV10 is typically 25 to 35% too narrow, by our tests."], "caution": "The crystal's structure or ground state is in some doubt; see the notes after the results.", "values": {"r²SCAN_gap_without_the_coupling_eV": 3.73, "r²SCAN_gap_with_the_coupling_eV": 3.63, "valence_top_at": "near k = (1, 0.17, −0.5)", "conduction_bottom_at": "near k = (0.04, 0, −0.31)", "valence_spin_splitting_meV": 0, "valence_spin_splitting_coefficient_α_eV_Å": 0, "conduction_spin_splitting_meV": 0, "conduction_spin_splitting_coefficient_α_eV_Å": 0}, "structure": {"cell": {"a": 12.596, "b": 7.322, "c": 6.787, "beta": 103.71}, "sites": [["Ga", "4i", 0.2033, 0, 0.6799], ["Sn", "2a", 0, 0, 0], ["Cl", "4i", 0.1761, 0, 0.3453], ["Cl", "4i", 0.3774, 0, 0.7898], ["Cl", "8j", 0.1169, 0.2325, 0.7762]], "relaxed_in": "r²SCAN+rVV10", "starting_structure": "a calculated one, made by putting other elements into a structure from the Materials Project or the Crystallography Open Database and relaxing it with the learned potential PET-OMat"}, "ground_state": {"method": "r²SCAN+rVV10", "program": "dft", "energy_above_hull_meV_per_atom": 26, "magnetic_order": "none"}, "notes_on_the_results": {"notes": ["Without the coupling, neither edge is a threefold level that lies clear of the other bands, so no split-off energy is given.", "The remaining notes are on the crystal's structure and ground state.", "The crystal's relaxation moved far from the starting structure.", "The crystal lies 26 meV per atom above another structure of this formula, one from Alexandria in space group C2/c."]}, "run_times": {"this_property": ["r²SCAN single point, 2 runs (11 atoms): 11 s (48 k-points) and 16 s (135 k-points) on 4 vCPUs (Intel Xeon).", "r²SCAN single point with band energies, 2 runs (11 atoms, 48 k-points): 7 s (bands at 77 k-points) and 7 s (bands at 61 k-points) on 16 vCPUs (Intel Xeon).", "r²SCAN single point with band energies (11 atoms, 48 k-points, bands at 15 k-points): 14 s on 4 vCPUs (Intel Xeon).", "r²SCAN+SOC single point with band energies (11 atoms, 48 k-points, with a search for the band edges over many further k-points): 9 s on 16 vCPUs (Intel Xeon).", "Together these used 8.9 vCPU-minutes."]}}